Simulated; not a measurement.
{"formula": "Gd2Sn2O7", "space_group": "Fd-3m", "property": "shifts of the vibrations at Γ with pressure", "method": {"name": "harmonic modes at Γ, from force constants by displacements in r²SCAN, in cells with 2% less and more volume, with the shape and atoms relaxed, in the same magnetic order", "program": "The DFT code, with our own scripts for the modes and their slopes", "known_error": "We haven't tested a magnet's slopes against measurement, but in 14 insulators without moments, half of 62 measured slopes, all under 10 cm⁻¹ per GPa, were met within 0.4."}, "notes": ["A Grüneisen parameter is −d ln ν/d ln V, and a slope is that times the frequency over the bulk modulus, both at zero pressure and 0 K.", "In our tests, two codes' Grüneisen parameters differed by up to 0.15 for lines above 170 cm⁻¹, and mostly by up to 0.4 for those from 90 to 150, and none under 90 was compared. For a line near 90 cm⁻¹ that pressure softens fast, they were −5.9 and −4.4.", "Polar modes are taken at their transverse frequencies.", "The magnetic order lowers the symmetry, and so splits some lines. Their means are given.", "The values leave out spin–orbit coupling.", "The remaining notes are on the crystal's structure and ground state.", "The gap in r²SCAN is typically 20 to 30% too narrow, by our tests.", "r²SCAN can choose the wrong magnetic order, or give one to a crystal that really has none."], "values": {"highest_mode_slope_cm-1_per_GPa": 5.3, "highest_mode_gruneisen_parameter": 1.34, "least_gruneisen_parameter_of_modes_from_50_cm-1": 0.69, "modes": [{"frequency_cm-1": 62, "symmetry": "T2u", "allowed_in": "neither Raman nor infrared", "gruneisen_parameter": 7.0, "slope_cm-1_per_GPa": 2.4, "kinetic_energy_and_motion": "Gd 99%"}, {"frequency_cm-1": 99, "symmetry": "Eu", "allowed_in": "neither Raman nor infrared", "gruneisen_parameter": 1.1, "slope_cm-1_per_GPa": 0.6, "kinetic_energy_and_motion": "Gd 79%, Sn 18%"}, {"frequency_cm-1": 102, "symmetry": "T1u", "allowed_in": "infrared", "gruneisen_parameter": 2.9, "slope_cm-1_per_GPa": 1.6, "kinetic_energy_and_motion": "Sn 45%, Gd 44%"}, {"frequency_cm-1": 134, "symmetry": "T1u", "allowed_in": "infrared", "gruneisen_parameter": 1.3, "slope_cm-1_per_GPa": 0.9, "kinetic_energy_and_motion": "Gd 92%"}, {"frequency_cm-1": 161, "symmetry": "T2u", "allowed_in": "neither Raman nor infrared", "gruneisen_parameter": 1.0, "slope_cm-1_per_GPa": 0.8, "kinetic_energy_and_motion": "Sn 89%"}, {"frequency_cm-1": 178, "symmetry": "Eu", "allowed_in": "neither Raman nor infrared", "gruneisen_parameter": 1.79, "slope_cm-1_per_GPa": 1.7, "kinetic_energy_and_motion": "O 41%, Sn 40%, Gd 19%"}, {"frequency_cm-1": 206, "symmetry": "T1u", "allowed_in": "infrared", "gruneisen_parameter": 1.31, "slope_cm-1_per_GPa": 1.5, "kinetic_energy_and_motion": "Sn 63%, O 32%"}, {"frequency_cm-1": 240, "symmetry": "T1g", "allowed_in": "neither Raman nor infrared", "gruneisen_parameter": 1.71, "slope_cm-1_per_GPa": 2.2, "kinetic_energy_and_motion": "O 100%"}, {"frequency_cm-1": 240, "symmetry": "A2u", "allowed_in": "neither Raman nor infrared", "gruneisen_parameter": 1.46, "slope_cm-1_per_GPa": 1.9, "kinetic_energy_and_motion": "Gd 85%"}, {"frequency_cm-1": 273, "symmetry": "A2u", "allowed_in": "neither Raman nor infrared", "gruneisen_parameter": 1.0, "slope_cm-1_per_GPa": 1.5, "kinetic_energy_and_motion": "Sn 86%"}, {"frequency_cm-1": 295, "symmetry": "T2u", "allowed_in": "neither Raman nor infrared", "gruneisen_parameter": 1.34, "slope_cm-1_per_GPa": 2.1, "kinetic_energy_and_motion": "O 94%"}, {"frequency_cm-1": 305, "symmetry": "T2g", "allowed_in": "Raman", "gruneisen_parameter": 1.63, "slope_cm-1_per_GPa": 2.7, "kinetic_energy_and_motion": "O 100%"}, {"frequency_cm-1": 306, "symmetry": "T1u", "allowed_in": "infrared", "gruneisen_parameter": 0.69, "slope_cm-1_per_GPa": 1.1, "kinetic_energy_and_motion": "O 85%"}, {"frequency_cm-1": 342, "symmetry": "T1u", "allowed_in": "infrared", "gruneisen_parameter": 2.02, "slope_cm-1_per_GPa": 3.7, "kinetic_energy_and_motion": "O 76%, Sn 18%"}, {"frequency_cm-1": 344, "symmetry": "Eg", "allowed_in": "Raman", "gruneisen_parameter": 1.54, "slope_cm-1_per_GPa": 2.9, "kinetic_energy_and_motion": "O 100%"}, {"frequency_cm-1": 401, "symmetry": "Eu", "allowed_in": "neither Raman nor infrared", "gruneisen_parameter": 1.36, "slope_cm-1_per_GPa": 2.9, "kinetic_energy_and_motion": "O 56%, Sn 42%; stretches Sn–O"}, {"frequency_cm-1": 405, "symmetry": "T2g", "allowed_in": "Raman", "gruneisen_parameter": 1.4, "slope_cm-1_per_GPa": 3.1, "kinetic_energy_and_motion": "O 100%"}, {"frequency_cm-1": 414, "symmetry": "T1u", "allowed_in": "infrared", "gruneisen_parameter": 1.49, "slope_cm-1_per_GPa": 3.3, "kinetic_energy_and_motion": "O 81%, Sn 18%"}, {"frequency_cm-1": 456, "symmetry": "A2u", "allowed_in": "neither Raman nor infrared", "gruneisen_parameter": 0.91, "slope_cm-1_per_GPa": 2.2, "kinetic_energy_and_motion": "O 98%"}, {"frequency_cm-1": 492, "symmetry": "A1g", "allowed_in": "Raman", "gruneisen_parameter": 1.12, "slope_cm-1_per_GPa": 3.0, "kinetic_energy_and_motion": "O 100%"}, {"frequency_cm-1": 529, "symmetry": "T2g", "allowed_in": "Raman", "gruneisen_parameter": 1.2, "slope_cm-1_per_GPa": 3.4, "kinetic_energy_and_motion": "O 100%"}, {"frequency_cm-1": 545, "symmetry": "T1g", "allowed_in": "neither Raman nor infrared", "gruneisen_parameter": 1.82, "slope_cm-1_per_GPa": 5.4, "kinetic_energy_and_motion": "O 100%; stretches Sn–O"}, {"frequency_cm-1": 611, "symmetry": "T1u", "allowed_in": "infrared", "gruneisen_parameter": 1.6, "slope_cm-1_per_GPa": 5.3, "kinetic_energy_and_motion": "O 95%; stretches Sn–O"}, {"frequency_cm-1": 693, "symmetry": "T2u", "allowed_in": "neither Raman nor infrared", "gruneisen_parameter": 1.54, "slope_cm-1_per_GPa": 5.8, "kinetic_energy_and_motion": "O 95%; stretches Sn–O"}, {"frequency_cm-1": 733, "symmetry": "T2g", "allowed_in": "Raman", "gruneisen_parameter": 1.34, "slope_cm-1_per_GPa": 5.3, "kinetic_energy_and_motion": "O 100%; stretches Sn–O"}], "bulk_modulus_GPa": 185}, "measured": ["Measured: bulk modulus 192.8 GPa (powder, ultrasonic resonance)."], "structure": {"origin_choice": 2, "cell": {"a": 10.478}, "sites": [["Gd", "16c", 0, 0, 0], ["Sn", "16d", 0.5, 0.5, 0.5], ["O", "8a", 0.125, 0.125, 0.125], ["O", "48f", 0.4144, 0.125, 0.125]], "relaxed_in": "r²SCAN", "starting_structure": "a calculated one from the Materials Project"}, "ground_state": {"method": "r²SCAN", "program": "dft", "energy_above_hull_meV_per_atom": 0, "magnetic_order": "antiferromagnetic"}, "notes_on_the_results": {"notes": ["A separate calculation of its harmonic spectrum, by frozen waves, found no imaginary mode at its own wavevectors."]}, "run_times": {"this_property": ["r²SCAN relaxation in a fixed cell, 5 runs (22 atoms, 5×5×5 k-mesh, spin-polarised): from 20 s (1 step) to 31 s (3 steps) on 16 vCPUs (AMD EPYC), summing to 2.0 min.", "r²SCAN finite-difference Γ-point phonons with their ground state, 3 runs (22 atoms, 3×3×3 k-mesh, spin-polarised): 6.3 to 8.1 min each on 16 vCPUs (AMD EPYC), summing to 22 min.", "Together these used 6.5 vCPU-hours."]}}